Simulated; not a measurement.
{"step": "CH3OH* → CH3* + OH*", "covered_by": "CH2CHCH2*, 3 in the cell, or 3.0 a nm²", "face": "Rh(111)", "about": "Part of a network of reactions for the thermal atomic layer deposition of Rh on itself. The slab was cut from the crystal at rev-vdW-DF2's lattice (a = 3.811 Å), and is 6.6 Å thick, with its lowest 50% of atoms held. In rev-vdW-DF2's tests of this slab with Cl, CO and an adatom, a finer k-mesh than the energies' moved an energy of adsorption by up to 0.01 eV (0.6%), a wider cell (where the site was the same) by 0.04 eV (2.1%), and more held layers by 0.06 eV (3.0%), where the percentages are of those energies' mean size. The clean slab has no moment in rev-vdW-DF2, but r²SCAN+rVV10 has a magnetic state that is 3 meV an atom lower, which isn't used.", "method": "Plane-wave PAW DFT in our DFT code. rev-vdW-DF2 made the structures and vibrations, from starts that learned potentials proposed, and r²SCAN+rVV10, optB88-vdW and RPBE are single points on those structures. optB88-vdW is close kin to rev-vdW-DF2, so their agreement shows little. RPBE has no dispersion, so it binds large fragments too weakly, to the slab and to each other. A star marks what is adsorbed. Energies are electronic, with no zero-point energy unless they say so. PET-MAD ran with D3 dispersion. The slab is Rh64, with its lowest 32 atoms held, in a cell of 1.01 nm² by 25 Å, with a dipole correction. Its k-mesh is 2×2 shifted for structures and 3×3 shifted for energies, which are extrapolated from a Gaussian smearing of 0.2 eV. Each energy had a search for lower electronic states. rev-vdW-DF2's also tested for a magnet, and the other methods have spin only where it found one. In a bond or a structure the slab's atoms are marked (s) and the layer's (l), and z is from the slab's highest atom under the layer alone. Atoms count as bonded within 1.22 times the sum of their covalent radii plus 0.1 Å, and hollows of different stacking aren't told apart. Wavenumbers are with the slab held still, so by the reduced mass the stretch of a bond to one of its atoms is too low, by up to about half where that atom is much the lighter. The layer is held still too, so the stretch of a heavy atom's bond to one of its light atoms can be several times too low. The layer's copies are spectators, and whatever the equation names is added to them. Every structure has that same count, which stay whole on the slab but are arranged anew, and its energy is taken against the layer alone, as its own search arranged it, which needn't be the lowest way. What is added can squeeze the spectators into the rest of a small cell, which can cost more than on a wide face at this coverage. Only a metal atom that is added, bare or in a complex, may bond to spectators, and not if one of its ligands is their like. Any other bond to one counts as another species, and so as another step. Whether such a layer would form, or last at a process's temperature, isn't tested here. Each reactant and product is at its lowest found, in a cell of its own with the whole layer.", "the_layer_alone_in_rev-vdW-DF2": {"copies_by_their_bonds": {"C to 1 Rh (×3)": 3}}, "search": "The learned potential PET-MAD began 18 scans and 40 guesses with the bonds half made, tried tops in 96 further arrangements of the spectators, and refined the lowest. DFT tried 2 of its lowest paths, and a lower one may exist. Moves between sites, of the spectators too, are taken to be faster than the step.", "known_errors": ["Against 15 barriers of small molecules on Ru, Rh, Ir and NiAl, derived from measurements (three are those of functionals that match molecular beams, one of them RPBE), the mean absolute error was 0.41 eV (46% of the mean size) in rev-vdW-DF2, 0.50 (55%) in r²SCAN+rVV10, 0.35 (39%) in optB88-vdW and 0.16 (18%) in RPBE. On average rev-vdW-DF2 put the 7 from the gas 0.56 eV (77%) too low, the 5 splittings on the surface 0.29 eV (31%) too low and the 3 recombinations 0.28 eV (22%) too high. In rev-vdW-DF2, 29 differences between them of over 0.2 eV (0.87 on average) were 58% off, and 86% had the right sign. So rev-vdW-DF2 missed our pass mark (0.2 eV and 25%, with differences under 50% off and 85% right in sign). RPBE met it. Trends between faces are barely tested. No measured case had a halogen, a precursor or a large ligand, or was on Mo or a silicide.", "That check is of clean faces. Among spectators only two values were checked, water's binding among O on Ru and CO's barrier to burning among O on Rh (with 0.44 of a layer, against the measured 0.5), and the mean absolute error was 0.18 eV (20% of the mean size) in rev-vdW-DF2, 0.33 (37%) in r²SCAN+rVV10, 0.18 (21%) in optB88-vdW and 0.27 (30%) in RPBE. These are too few for a pass.", "A lower arrangement may exist. A fragment that is no step's reactant has seldom had such a start.", "Of 161 random states and tops on covered faces, a search twice as long from another seed found one lower by over 0.1 eV for 29 (18%), by 1.12 eV at most, and only a higher one for 25. It found one for 1 of the 2 that had none.", "In 14 random cases with no spin in the narrower cells, VASP's r²SCAN+rVV10 gave the saddles' heights over their two ends within 0.008 eV of this program's on average (1.0% of their mean size), and 0.04 eV at worst."], "outcome": "The top is a saddle that was converged on DFT's forces, with a negative curvature along its mode. DFT relaxations from its two sides gave the structures before and after it. Those could stop at 0.05 eV/Å, so either may be a shelf and no true minimum.", "top_above_the_reactants_eV": {"covered": {"rev-vdW-DF2": 1.95, "r²SCAN+rVV10": 1.98, "optB88-vdW": 1.95, "RPBE": 2.35, "range": "0.40 eV, 19% of their mean size (0.03 eV without RPBE)"}, "clean": {"rev-vdW-DF2": 1.83, "r²SCAN+rVV10": 1.92, "optB88-vdW": 1.83, "RPBE": 1.99}}, "top_above_the_free_molecule_eV": {"covered": {"rev-vdW-DF2": 1.47, "r²SCAN+rVV10": 1.4, "optB88-vdW": 1.41, "RPBE": 2.58, "range": "1.18 eV, 69% of their mean size (0.07 eV without RPBE)", "signs": "agree"}, "clean": {"rev-vdW-DF2": 1.17, "r²SCAN+rVV10": 1.1, "optB88-vdW": 1.13, "RPBE": 1.96}}, "top_above_the_products_eV": {"covered": {"rev-vdW-DF2": 2.11, "r²SCAN+rVV10": 2.34, "optB88-vdW": 2.09, "RPBE": 1.91, "range": "0.43 eV, 20% of their mean size (0.25 eV without RPBE)"}, "clean": {"rev-vdW-DF2": 2.03, "r²SCAN+rVV10": 2.35, "optB88-vdW": 1.91, "RPBE": 1.76}}, "reaction_energy_eV": {"covered": {"rev-vdW-DF2": -0.15, "r²SCAN+rVV10": -0.36, "optB88-vdW": -0.13, "RPBE": 0.45, "range": "0.81 eV, 297% of their mean size (0.23 eV without RPBE)", "signs": "differ, but only by RPBE's"}, "clean": {"rev-vdW-DF2": -0.21, "r²SCAN+rVV10": -0.43, "optB88-vdW": -0.08, "RPBE": 0.23}}, "rise_of_the_top_from_the_clean_face_eV": {"rev-vdW-DF2": 0.3, "r²SCAN+rVV10": 0.3, "optB88-vdW": 0.28, "RPBE": 0.62, "range": "0.34 eV, 91% of their mean size (0.02 eV without RPBE)", "signs": "agree"}, "rates": {"about": "By transition-state theory, at kT/h over the highest in free energy of the top and the two sides, with no tunnelling, diffusion or count of equivalent paths. Where two fragments meet, a constant is per site, and is to be multiplied by both coverages. The adsorbate's atoms vibrate harmonically on a rigid slab, with imaginary modes and those under 50 cm⁻¹ raised to that, which understates the entropy of what is loosely bound. They leave out the layer's own vibrations and the entropy of its arrangements.", "°C": [200, 300, 400], "forward": {"rev-vdW-DF2_zero_point_change_to_the_top_eV": -0.09, "rev-vdW-DF2_prefactor_over_the_top_at_300_°C_per_s": "2.7e+11", "log10_rate_constant_per_s": {"rev-vdW-DF2": [-8.4, -4.9, -2.4], "r²SCAN+rVV10": [-8.7, -5.2, -2.6], "optB88-vdW": [-8.4, -4.9, -2.5], "RPBE": [-12.7, -8.5, -5.5], "range": [4.3, 3.6, 3.1], "range_without_RPBE": [0.3, 0.3, 0.2]}}, "backward": {"rev-vdW-DF2_zero_point_change_to_the_top_eV": -0.01, "rev-vdW-DF2_prefactor_over_the_top_at_300_°C_per_s": "7.2e+12", "log10_rate_constant_per_s": {"rev-vdW-DF2": [-9.5, -5.6, -2.8], "r²SCAN+rVV10": [-12.0, -7.6, -4.6], "optB88-vdW": [-9.3, -5.4, -2.7], "RPBE": [-7.4, -3.8, -1.3], "range": [4.6, 3.8, 3.3], "range_without_RPBE": [2.7, 2.2, 1.9]}}, "from_the_gas": {"about": "Of an ideal gas that is trapped at every collision, and then either leaves or takes this step, on 15 sites a nm². It assumes a free way to where the path begins, which may be a ready hole in the layer, so the real chance may be orders of magnitude lower.", "collisions_per_site_and_s_at_10_Pa": [14000.0, 13000.0, 12000.0], "log10_chance_per_collision_if_the_way_in_is_free": {"rev-vdW-DF2": [-18.7, -15.9, -13.9], "r²SCAN+rVV10": [-17.9, -15.3, -13.4], "optB88-vdW": [-18.0, -15.4, -13.5], "RPBE": [-30.5, -25.6, -22.2], "range": [12.6, 10.3, 8.8], "range_without_RPBE": [0.8, 0.6, 0.5]}}}, "in_rev-vdW-DF2": {"apart": {"CH3OH*": "no bond to the slab", "CH3*": "C to 1 Rh", "OH*": "O to 2 Rh"}, "along_the_path": {"before": {"eV_against_the_top_on_the_structures_mesh": -1.9, "parting_C1–O5_Å": 1.43, "bonded": "no bond to the slab"}, "top": {"eV_against_the_top_on_the_structures_mesh": 0.0, "parting_C1–O5_Å": 1.95, "bonded": "O to 2 Rh"}, "after": {"eV_against_the_top_on_the_structures_mesh": -2.06, "parting_C1–O5_Å": 3.29, "bonded": "C to 1 Rh; O to 2 Rh"}}, "at_the_top": {"bonds_to_the_slab_Å": {"O5–Rh(s)": [2.16, 2.39]}, "own_bonds_Å": {"C1–H2": 1.09, "C1–H3": 1.09, "C1–H4": 1.1, "O5–H6": 0.99}, "bader_charge_e": -0.2, "bader_charges_e": {"C1": 0.03, "H2": 0.06, "H3": 0.04, "H4": 0.07, "O5": -0.9, "H6": 0.51}, "work_function_eV": {"the_layer_alone": 4.13, "with_it": 3.96}, "wavenumbers_cm-1": "593i 96 135 150 178 189 312 613 654 798 873 1076 1354 1363 2919 3080 3154 3338", "to_the_nearest_spectators_Å": ["H2–H(l) 2.27", "H6–H(l) 2.34", "O5–H(l) 2.83"], "structure_Å": "C1 0.00 0.00 2.51; H2 -0.49 -0.61 3.26; H3 0.96 0.43 2.80; H4 -0.66 0.71 1.99; O5 0.73 -1.62 1.72; H6 1.68 -1.32 1.76; Rh(s) 1.28 -2.90 -0.22; Rh(s) -0.04 -0.56 0.00; H(l) -2.47 -1.33 2.39; H(l) 3.60 -2.43 2.47; H(l) -0.45 -4.13 2.28"}}, "notes": ["CH3OH* is bound differently on the clean face (O to 1 Rh), so the two faces' values are of unlike states.", "In RPBE the reactant lies above the free molecule at this structure, so barriers and rates from that state mean little there."], "run_times": ["a search for a fragment's layers with the learned potential PET-MAD (136 atoms): 3,012 s on 16 vCPUs (AMD EPYC).", "anneals by molecular dynamics, and relaxations with a learned potential, and not DFT (88 atoms): 107 s on one shared H100.", "relaxations with a learned potential, and not DFT (88 atoms): 1 s on one shared H100.", "rev-vdW-DF2 relaxation of a slab in our DFT code, 5 runs (88 atoms): 83 to 169 s each on 16 vCPUs (AMD EPYC, Intel Xeon).", "rev-vdW-DF2 single point on a slab in our DFT code, with a search for lower electronic states, 3 runs (88 to 94 atoms): 38 to 596 s each on 16 vCPUs (AMD EPYC, Intel Xeon).", "a search for a fragment's poses with the learned potential PET-MAD (70 atoms): 238 s on 16 vCPUs (AMD EPYC).", "a search for a step's saddles with the learned potential PET-MAD, 2 runs (70 to 94 atoms): 1,313 to 3,736 s each on 16 vCPUs (AMD EPYC, Intel Xeon).", "a search for a fragment's poses among spectators with the learned potential PET-MAD (94 atoms): 507 s on 16 vCPUs (AMD EPYC).", "rev-vdW-DF2 search for a saddle and its ends in our DFT code, with the learned potential PET-MAD choosing the steps (94 atoms): 2,434 s on 16 vCPUs (Intel Xeon).", "r²SCAN+rVV10 single point on a slab in our DFT code, with a search for lower electronic states, 2 runs (88 to 94 atoms): 129 to 479 s each on 16 vCPUs (AMD EPYC, Intel Xeon).", "optB88-vdW single point on a slab in our DFT code, with a search for lower electronic states, 2 runs (88 to 94 atoms): 55 to 133 s each on 16 vCPUs (AMD EPYC, Intel Xeon).", "RPBE single point on a slab in our DFT code, with a search for lower electronic states, 2 runs (88 to 94 atoms): 44 to 188 s each on 16 vCPUs (AMD EPYC, Intel Xeon).", "rev-vdW-DF2 force constants of an adsorbate by finite differences in our DFT code (94 atoms): 824 s on 16 vCPUs (AMD EPYC)."]}